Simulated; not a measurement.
{"material": "amorphous SiO₂/largely crystalline HfO₂ with an oxide layer of 75% Ce and 25% Gd", "family": "dipole layers between amorphous silica and largely crystalline hafnia", "design": {"dopant": "Ce", "codopant": "Gd", "share": 25}, "added_cations_1e14_per_cm2": {"Ce": 5.44, "Gd": 1.81}, "method": "Learned potentials made this structure. NEP89 quenched the two films, and PET-MAD relaxed them, and then, with every mass set to 25 u, melted the middle of the stack at 5000 K, held it at 3200 K for 4.5 ps, cooled it to 1400 K in 9 ps and then to 100 K, and relaxed it. r²SCAN in VASP at 420 eV (PAW, Γ point, dipole correction) then relaxed it for up to 12 steps, towards 0.12 eV/Å. Atoms tagged 0 stayed where the potentials put them, and those tagged 2 moved as one body. A threshold shift is the vacuum step of a blank, which is the same stack with a layer of HfO₂, less this stack's. The learned potential is poor for open 4f shells, so it melted Y in place of Gd, and only the DFT relaxation tells the two apart. There Gd is trivalent, with its 4f electrons held in the core, so their levels are left out of the gap. Our DFT code has no PAW file of Eu, Gd or Yb with 4f in the core, so VASP calculated these cells. The undoped ones are our DFT code's.", "check_against_measurements": "This method missed its check: for six elements, differences between mean shifts were 0.32 V off, where 0.25 was allowed and predicting no change gives 0.44. That supports a large change's direction, and not its size. The other quantities are unchecked. No measured shift was compared for Ce. Measured with Gd alone, in other stacks: about −0.35 V from a cap of unknown dose, though +0.11 V without the gate's silicon overlayer (Caraveo-Frescas et al., Applied Physics Letters, 2012).", "limits": "There is no silicon channel, gate metal or fixed charge, and the layer was put at the interface by hand. The potentials have no explicit long-range electrostatics. PET-MAD's energies favour large dipoles more than r²SCAN's do, so it probably exaggerates differences between layers. The slab's free faces can set its gap. The melt's height is fixed by an assumed volume for each oxide, which the added thickness mostly repeats.", "note": "This is one small glass. Its step scatters from glass to glass by 0.6 to 1.2 V, depending on the layer, so only the mean of many is a prediction. A state's shares are of its weight inside VASP's PAW spheres, and another division would give other shares.", "zero_of_the_shifts": "The blank only adds HfO₂ to HfO₂, which should shift nothing, yet its vacuum step lies 0.26 ± 0.05 V from that of the stack with no layer, for an unknown cause. So the zero of these shifts is unsure by about that much, and those from the blank were mostly more negative than the measured ones.", "threshold_shift_of_all_cells_V": {"mean": -0.508, "standard_error": 0.065, "cells": 121, "mean_from_the_stack_with_no_layer": -0.233}, "r2SCAN": {"vacuum_step_hafnia_less_silica_eV": -0.778, "slab_gap_eV": 1.579, "highest_filled_state_shares": {"O": 0.9, "Si": 0.0, "Hf": 0.04, "Ce": 0.03, "Gd": 0.02}, "lowest_empty_state_shares": {"O": 0.01, "Si": 0.0, "Hf": 0.0, "Ce": 0.99, "Gd": 0.0}, "threshold_shift_V": -0.903, "largest_force_left_eV_per_angstrom": 0.694, "dopants": {"Ce": {"effective_coordination_number": 4.43, "oxygen_bond_angstrom": 2.183, "share_of_its_oxygens_on_Si": 0.38, "share_of_its_oxygens_on_Hf": 0.58}, "Gd": {"effective_coordination_number": 5.94, "oxygen_bond_angstrom": 2.323, "share_of_its_oxygens_on_Si": 0.6, "share_of_its_oxygens_on_Hf": 0.3}}, "Si_O_Si_bridges": 40, "oxygens_on_one_Si": 16, "O_O_bonds": 0}, "structure_from_the_learned_potentials": {"cell_angstrom": [10.5, 10.5, 30.0], "elements": "O O Si O O Si O Si Si O O O Si O O O O O O O O O O Si O O O O O Si Si O Si Si O O O O Si O O O O Si Si O Si Si Si O O Si Si O Si O O O Si O O O Si O Si O O Si O O O Si O O Hf O O O Hf O Hf O O O O O O Hf O O Hf O O O O O Hf O Hf O Hf O Hf O Hf Hf O Hf Hf Hf O Hf O O Hf O O Hf O Hf O Hf O O O O O O O O Hf Hf O Hf O O O O Hf O Hf O O O O O O Ce Ce Ce O O O O O Ce O O Gd O O Gd Ce O Ce O O", "tags": "10111001000001111011110001100110010111100010001010000010110100100001101012122121121112211211112112221122221222212121212211221221111211122221121211111111111111111111111", "positions_angstrom": [[6.439, 7.13, 11.392], [4.267, 9.809, 9.047], [2.185, 2.706, 10.819], [8.866, 0.082, 13.744], [0.17, 9.89, 12.063], [1.011, 0.326, 7.0], [6.202, 9.382, 7.127], [9.247, 9.438, 12.698], [4.406, 6.244, 7.468], [1.91, 1.123, 5.898], [3.037, 5.492, 7.859], [6.726, 3.792, 5.439], [10.164, 8.204, 6.887], [1.189, 6.608, 10.212], [8.356, 2.164, 11.959], [0.695, 2.355, 11.495], [10.023, 3.234, 13.788], [7.624, 4.59, 7.857], [2.396, 9.431, 10.815], [8.098, 9.236, 11.549], [10.486, 9.622, 18.977], [2.755, 1.364, 10.106], [8.337, 10.475, 8.117], [10.288, 6.881, 9.428], [7.386, 8.302, 9.166], [1.95, 3.836, 9.626], [8.518, 10.269, 16.573], [5.408, 3.419, 7.721], [9.9, 5.67, 8.422], [1.69, 9.36, 12.283], [8.172, 8.675, 16.912], [10.489, 1.35, 7.705], [3.357, 1.663, 6.425], [2.135, 6.542, 11.558], [8.288, 2.269, 6.785], [1.701, 5.284, 12.486], [3.736, 6.742, 11.348], [5.719, 0.456, 14.9], [7.685, 7.92, 10.701], [9.252, 4.658, 5.935], [2.946, 2.609, 7.706], [0.332, 9.541, 6.274], [2.499, 9.953, 13.531], [2.288, 4.052, 8.034], [7.985, 3.82, 6.467], [8.599, 2.178, 9.421], [8.126, 3.137, 10.626], [4.647, 9.438, 7.506], [2.815, 10.366, 9.573], [0.233, 6.815, 6.252], [1.908, 10.267, 8.224], [6.268, 4.406, 8.71], [8.918, 1.454, 8.023], [4.84, 5.424, 6.103], [1.673, 2.63, 16.856], [10.433, 8.205, 8.501], [1.527, 7.734, 12.513], [6.723, 3.849, 10.179], [7.622, 9.087, 7.78], [9.101, 7.019, 10.597], [4.16, 0.255, 6.653], [5.475, 5.844, 8.677], [9.873, 2.889, 12.242], [4.175, 7.852, 7.259], [10.364, 5.351, 6.89], [8.543, 8.26, 6.728], [1.026, 4.237, 7.033], [5.085, 6.811, 12.319], [4.987, 7.933, 13.525], [4.233, 2.712, 5.509], [3.321, 0.241, 16.604], [5.255, 3.833, 6.124], [5.988, 4.289, 20.794], [6.677, 0.796, 24.501], [6.59, 2.334, 20.421], [6.68, 4.295, 24.511], [1.426, 0.794, 24.501], [8.446, 5.32, 14.343], [2.722, 9.536, 24.132], [2.581, 2.4, 18.212], [6.712, 6.229, 20.481], [9.448, 2.543, 22.742], [5.533, 0.719, 20.984], [7.89, 0.673, 20.062], [0.694, 4.029, 17.117], [9.119, 7.795, 24.553], [6.726, 6.042, 22.549], [1.831, 6.008, 20.333], [0.202, 4.378, 20.848], [6.722, 9.545, 22.544], [4.198, 7.756, 18.745], [1.833, 7.999, 15.96], [0.109, 2.537, 19.098], [5.436, 7.814, 20.815], [6.726, 2.552, 22.547], [0.307, 7.84, 20.879], [9.804, 4.435, 18.953], [1.474, 6.04, 22.549], [2.724, 2.539, 24.135], [6.678, 7.797, 24.502], [3.929, 0.741, 18.513], [8.616, 4.966, 17.258], [7.974, 9.542, 24.128], [4.194, 9.538, 22.742], [0.06, 0.793, 23.028], [7.975, 2.541, 24.132], [7.187, 7.931, 15.932], [7.974, 6.042, 24.134], [2.723, 6.037, 24.137], [0.059, 7.792, 23.028], [3.868, 7.789, 24.559], [1.556, 9.587, 20.402], [3.872, 4.288, 24.561], [2.546, 9.4, 18.556], [5.308, 7.79, 23.031], [2.739, 4.249, 20.455], [4.197, 6.04, 22.748], [9.437, 7.698, 19.345], [1.426, 7.789, 24.504], [0.063, 4.293, 23.032], [5.946, 4.385, 15.947], [6.678, 9.5, 20.33], [9.119, 0.79, 24.553], [9.446, 9.544, 22.736], [2.858, 7.758, 20.429], [3.867, 0.784, 24.555], [1.477, 2.549, 22.548], [2.868, 0.825, 20.258], [2.86, 6.238, 18.319], [7.995, 7.96, 20.792], [1.928, 6.051, 16.512], [5.313, 4.292, 23.035], [0.382, 6.182, 18.833], [1.692, 2.536, 20.394], [0.428, 0.776, 20.974], [4.199, 2.542, 22.748], [1.472, 9.54, 22.545], [9.122, 4.291, 24.555], [5.308, 0.79, 23.029], [5.476, 2.184, 18.684], [9.492, 4.201, 15.644], [1.43, 4.292, 24.51], [8.08, 3.122, 19.182], [9.447, 6.042, 22.745], [3.222, 3.097, 11.947], [2.434, 3.0, 15.498], [5.184, 9.637, 18.892], [9.983, 6.075, 13.176], [7.575, 1.164, 14.898], [9.21, 1.106, 18.428], [5.699, 6.251, 18.689], [9.644, 7.97, 17.164], [9.298, 4.173, 11.242], [3.43, 5.711, 15.398], [0.434, 5.621, 15.103], [1.0, 9.584, 16.884], [8.393, 2.522, 16.366], [0.631, 1.323, 16.776], [5.642, 6.504, 15.261], [9.376, 8.032, 13.483], [7.739, 8.786, 18.519], [3.254, 4.144, 13.788], [4.069, 9.487, 15.06], [4.495, 8.019, 16.641], [6.515, 4.182, 17.77], [5.156, 5.443, 13.184], [8.46, 5.817, 19.65]]}, "structure_after_r2SCAN": {"cell_angstrom": [10.5, 10.5, 30.0], "elements": "O O Si O O Si O Si Si O O O Si O O O O O O O O O O Si O O O O O Si Si O Si Si O O O O Si O O O O Si Si O Si Si Si O O Si Si O Si O O O Si O O O Si O Si O O Si O O O Si O O Hf O O O Hf O Hf O O O O O O Hf O O Hf O O O O O Hf O Hf O Hf O Hf O Hf Hf O Hf Hf Hf O Hf O O Hf O O Hf O Hf O Hf O O O O O O O O Hf Hf O Hf O O O O Hf O Hf O O O O O O Ce Ce Ce O O O O O Ce O O Gd O O Gd Ce O Ce O O", "tags": "10111001000001111011110001100110010111100010001010000010110100100001101012122121121112211211112112221122221222212121212211221221111211122221121211111111111111111111111", "positions_angstrom": [[6.418, 7.249, 11.368], [4.267, 9.809, 9.047], [2.216, 2.721, 10.802], [9.16, 0.096, 13.652], [0.159, 9.777, 11.742], [1.011, 0.326, 7.0], [6.202, 9.382, 7.127], [9.3, 9.454, 12.556], [4.406, 6.244, 7.468], [1.91, 1.123, 5.898], [3.037, 5.492, 7.859], [6.726, 3.792, 5.439], [10.164, 8.204, 6.887], [1.159, 6.617, 10.218], [8.322, 2.12, 11.905], [0.739, 2.317, 11.499], [9.883, 3.004, 13.763], [7.624, 4.59, 7.857], [2.53, 9.501, 10.884], [8.056, 9.354, 11.489], [10.144, 9.688, 18.295], [2.755, 1.395, 10.048], [8.337, 10.475, 8.117], [10.288, 6.881, 9.428], [7.386, 8.302, 9.166], [1.924, 3.846, 9.617], [8.305, 10.706, 16.164], [5.408, 3.419, 7.721], [9.9, 5.67, 8.422], [1.652, 9.359, 12.246], [7.644, 9.223, 16.487], [10.489, 1.35, 7.705], [3.357, 1.663, 6.425], [2.196, 6.552, 11.5], [8.288, 2.269, 6.785], [1.754, 5.269, 12.363], [3.751, 6.819, 11.167], [5.614, 1.023, 14.269], [7.672, 7.989, 10.696], [9.252, 4.658, 5.935], [2.946, 2.609, 7.706], [0.332, 9.541, 6.274], [2.129, 10.004, 13.639], [2.288, 4.052, 8.034], [7.985, 3.82, 6.467], [8.599, 2.178, 9.421], [8.117, 3.135, 10.6], [4.647, 9.438, 7.506], [2.828, 10.385, 9.571], [0.233, 6.815, 6.252], [1.908, 10.267, 8.224], [6.268, 4.406, 8.71], [8.918, 1.454, 8.023], [4.84, 5.424, 6.103], [1.307, 2.816, 16.521], [10.433, 8.205, 8.501], [1.588, 7.733, 12.469], [6.72, 3.857, 10.185], [7.622, 9.087, 7.78], [9.08, 7.053, 10.58], [4.16, 0.255, 6.653], [5.475, 5.844, 8.677], [9.888, 2.804, 12.194], [4.175, 7.852, 7.259], [10.364, 5.351, 6.89], [8.543, 8.26, 6.728], [1.026, 4.237, 7.033], [5.018, 7.034, 12.223], [4.762, 8.243, 13.293], [4.233, 2.712, 5.509], [3.188, 0.622, 16.243], [5.255, 3.833, 6.124], [5.448, 4.504, 20.159], [6.077, 1.008, 23.9], [6.088, 2.564, 19.892], [6.08, 4.508, 23.91], [0.825, 1.006, 23.901], [8.312, 5.256, 13.644], [2.121, 9.749, 23.532], [2.19, 2.61, 17.882], [6.144, 6.412, 19.816], [8.847, 2.756, 22.141], [4.867, 0.988, 20.33], [7.366, 0.922, 19.898], [0.286, 4.179, 16.721], [8.518, 8.008, 23.953], [6.125, 6.255, 21.948], [1.272, 6.225, 19.823], [-0.324, 4.63, 20.301], [6.122, 9.758, 21.943], [3.643, 8.043, 18.295], [1.034, 7.962, 15.868], [-0.338, 2.769, 18.602], [4.862, 7.992, 20.211], [6.126, 2.765, 21.946], [-0.286, 8.025, 20.289], [9.288, 4.617, 18.45], [0.873, 6.252, 21.948], [2.124, 2.752, 23.534], [6.077, 8.009, 23.902], [3.532, 0.945, 18.237], [8.174, 5.158, 16.725], [7.373, 9.755, 23.527], [3.593, 9.751, 22.141], [-0.541, 1.006, 22.427], [7.374, 2.754, 23.531], [6.378, 8.91, 15.529], [7.374, 6.255, 23.533], [2.122, 6.25, 23.536], [-0.541, 8.005, 22.427], [3.267, 8.002, 23.958], [1.056, 9.738, 19.825], [3.272, 4.501, 23.96], [2.197, 9.683, 18.072], [4.708, 8.003, 22.43], [2.204, 4.48, 19.983], [3.596, 6.253, 22.148], [8.895, 7.863, 18.732], [0.825, 8.002, 23.903], [-0.538, 4.506, 22.431], [5.216, 4.46, 15.416], [6.17, 9.735, 19.815], [8.518, 1.003, 23.952], [8.845, 9.756, 22.135], [2.264, 8.018, 19.956], [3.266, 0.997, 23.954], [0.876, 2.762, 21.947], [2.246, 1.004, 19.867], [2.452, 6.388, 18.001], [7.398, 8.118, 20.124], [1.465, 6.079, 16.25], [4.713, 4.505, 22.435], [-0.105, 6.359, 18.241], [1.211, 2.789, 19.891], [-0.283, 0.909, 20.308], [3.598, 2.755, 22.147], [0.872, 9.753, 21.944], [8.521, 4.503, 23.954], [4.707, 1.003, 22.428], [5.094, 2.354, 18.107], [9.131, 4.364, 15.184], [0.829, 4.505, 23.909], [7.62, 3.258, 18.68], [8.846, 6.255, 22.144], [3.299, 3.104, 11.881], [2.133, 3.214, 15.237], [4.78, 9.822, 18.355], [9.995, 6.129, 12.758], [7.608, 1.38, 14.289], [8.897, 1.082, 18.39], [5.324, 6.549, 17.935], [8.8, 8.089, 16.644], [9.349, 4.095, 11.188], [2.997, 5.991, 15.119], [0.109, 5.702, 14.73], [0.756, 9.872, 16.133], [7.75, 2.89, 15.725], [0.315, 1.495, 16.389], [5.11, 6.824, 15.267], [9.356, 8.042, 13.314], [7.4, 9.477, 18.122], [3.43, 4.192, 13.755], [4.203, 9.968, 14.791], [3.809, 8.356, 16.248], [6.176, 4.112, 17.074], [5.083, 5.737, 13.16], [7.946, 5.99, 19.108]]}, "run_times": ["melt and quench of 2 cells with the learned potential PET-MAD, 64 runs (167 atoms): 2,707 to 6,148 s each on 4 vCPUs (AMD EPYC, Intel Xeon).", "r²SCAN relaxation in VASP, 127 runs (167 atoms): 1,610 to 22,745 s each on 16 vCPUs (AMD EPYC, Intel Xeon).", "HSE06 single point in VASP, 4 runs (167 atoms): 1,684 to 2,945 s each on 16 vCPUs (AMD EPYC, Intel Xeon).", "r²SCAN relaxation in VASP, with no result as it passed its time limit: 24,004 s on 16 vCPUs (Intel Xeon)."]}